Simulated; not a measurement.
{"formula": "V2Os2Al", "space_group": "I4/mmm", "property": "electric field gradients and quadrupole couplings", "method": {"name": "r²SCAN", "program": "dft", "known_error": "These runs use's own PAW data, which differ from the ground state's."}, "notes": ["The gradients are for atoms at rest. Vzz is the tensor's principal value of largest size. A coupling is the size of eQVzz/h, for the isotope's tabulated quadrupole moment Q (Stone, IAEA, INDC(NDS)-0833, 2021).", "Spin–orbit coupling is left out, which can move the gradients at and beside Os. In our tests it moved some heavy elements' by next to nothing, and Bi's in Bi₂Se₃ by over half.", "We haven't compared a gradient at Os with measurement, so the known error doesn't cover it."], "caution": "Some of these results are doubtful; see the notes after them.", "values": {"sites": {"V": {"Vzz_1e21_V_per_m2": 0.89, "asymmetry": 0.0, "isotope": "51V", "quadrupole_coupling_size_MHz": 1.12, "highest_NQR_line_MHz": 0.241}, "Os": {"Vzz_1e21_V_per_m2": -3.9, "asymmetry": 0.0, "Vzz_axis": "along c", "isotope": "189Os", "quadrupole_coupling_size_MHz": 81.0, "highest_NQR_line_MHz": 40.5}, "Al": {"Vzz_1e21_V_per_m2": -0.52, "asymmetry": 0.0, "isotope": "27Al", "quadrupole_coupling_size_MHz": 1.83, "highest_NQR_line_MHz": 0.549}}}, "structure": {"cell": {"a": 2.977, "c": 15.144}, "sites": [["V", "4e", 0, 0, 0.1984], ["Os", "4e", 0, 0, 0.396], ["Al", "2a", 0, 0, 0]], "relaxed_in": "r²SCAN", "starting_structure": "a guess, made by putting other elements into another crystal's structure, and relaxing or resizing it with learned potentials"}, "ground_state": {"method": "r²SCAN", "program": "dft", "energy_above_hull_meV_per_atom": 0, "magnetic_order": "none"}, "notes_on_the_results": {"notes": ["By Löwdin's projections in the DFT code, Os's d orbitals hold 7.14 electrons, and dxy + dx²−y² − (dxz + dyz)/2 − dz² is −0.06, with z along the axis of Vzz. These counts move charge from anions to cations, so they compare only between sites with like neighbours, and to about 0.03 electron. A positive imbalance makes Vzz more positive, but uneven p orbitals, which aren't counted, often outweigh it.", "At V and Al, a coarser mesh of k-points may change the gradient by up to a quarter, or by 0.04 × 10²¹ V/m² where it is small."]}, "run_times": {"this_property": ["r²SCAN single point with electric field gradients (5 atoms, 6,561 k-points): 90 s on 4 vCPUs (Intel Xeon).", "r²SCAN single point with electric field gradients on a coarser k-mesh as a check (5 atoms, 2,700 k-points): 53 s on 4 vCPUs (Intel Xeon).", "r²SCAN single point (5 atoms, 1,600 k-points): 7 s on 4 vCPUs (AMD EPYC).", "Together these used 10 vCPU-minutes."]}}